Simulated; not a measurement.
{"formula": "KPuMo2O8", "space_group": "P-3m1", "property": "relaxed structure and formation energy", "method": {"name": "r²SCAN", "program": "dft", "known_error": "On compounds of Pa to Cm in our tests, with or without rVV10, it missed over 50 measured formation enthalpies by 0.07 to 0.08 eV per atom and 147 volumes by 2.2% on average."}, "notes": ["The values with spin–orbit coupling rest on a further run, with no atom moved and the spins started along c. All the others leave it out. With Pa to Cm we haven't tested the coupling's effect on the formation energy against measurement, and it can differ much between functionals and between programs.", "The hull is built from a list of measured and predicted phases of these elements, in the same method. Most of those were relaxed by a learned potential and then loosely by DFT, which in a few left the potential's cell as it was.", "In our tests the cohesive energies of 22 transition metals missed by 0.4 eV per atom on average, and a compound carries its elements' errors in proportion.", "In our tests the cohesive energies of Th to Cm missed by up to 1 eV per atom.", "The density takes Pu's mass number as 244.", "A label such as O1 counts that element's sites, in the structure's order.", "The formation energy is relative to bcc K, distorted δ-Pu (not its usual form, antiferromagnetic in r²SCAN, unlike the real metal), bcc Mo and O₂ molecules.", "Our list of phases has no other structure of this formula, so none was compared.", "A partly filled 5f shell has several states in r²SCAN, and a calculation can end in one that is up to 0.1 eV per atom above the lowest, with another gap and another ranking of the magnetic orders.", "The moments on plutonium are the spins alone, without the orbital moment, which opposes the spin and is usually as large or larger. The real moments on plutonium, and their order, may be quite different, or they may vanish. With five 5f electrons plutonium's real moment is about 1 μB at most, and with six it is zero, so a larger spin here doesn't mean a larger real moment.", "Plutonium has no stable isotope, so this crystal is radioactive.", "Its two gaps alone don't show whether spin–orbit coupling has inverted the bands.", "With spin–orbit coupling a gap in r²SCAN is usually too narrow, unless the bands are inverted, so it needn't be nearer the real one than the gap without.", "r²SCAN can choose the wrong magnetic order, or give one to a crystal that really has none."], "caution": "Some of these results are doubtful; see the notes after them.", "values": {"formation_energy_eV_per_atom": -2.506, "energy_above_hull_meV_per_atom": 39, "cohesive_energy_eV_per_atom": 5.68, "band_gap_eV": 0.79, "gap_is_direct": true, "least_direct_gap_eV": 0.79, "density_g_per_cm3": 4.32, "volume_Å3_per_atom": 19.3, "magnetic_order": "ferromagnetic", "kind_of_order_is_decided_in_this_method": false, "net_moment_μB_per_formula_unit": 5.0, "formation_energy_with_spin_orbit_eV_per_atom": -2.493, "band_gap_with_spin_orbit_eV": 0.27, "dimensions_of_bonding": 3, "is_polar": false, "nearest_neighbours_Å": {"Mo–O": 1.72, "Pu–O": 2.32, "K–O": 2.85}, "neighbours": {"K": "12 O (6 at 2.85 and 6 at 3.44 Å)", "Pu": "6 O at 2.32 Å [PuO₆ octahedron, angles 82 to 98°]", "Mo": "4 O (1 at 1.72 and 3 at 1.79 Å) [MoO₄ tetrahedron]", "O1": "1 Mo at 1.72 Å and 3 K at 3.44 Å", "O2": "1 Mo at 1.79 Å, 1 Pu at 2.32 Å and 1 K at 2.85 Å"}, "shortest_distances_of_other_pairs_Å": {"K–Pu": 3.78, "K–Mo": 3.82}, "lowest_mixture_of_other_formulas": [{"formula": "K2Mo2O7", "space_group": "P-1", "share_of_atoms": 0.393, "formation_energy_eV_per_atom": -2.25, "structure_is_from": "the Materials Project"}, {"formula": "KMo6O17", "space_group": "P-3m1", "share_of_atoms": 0.286, "formation_energy_eV_per_atom": -2.156, "structure_is_by_analogy": true}, {"formula": "PuO2", "space_group": "Fm-3m", "share_of_atoms": 0.25, "formation_energy_eV_per_atom": -3.581, "structure_is_from": "the Materials Project"}, {"formula": "MoO2", "space_group": "P2_1/c", "share_of_atoms": 0.071, "formation_energy_eV_per_atom": -2.11, "structure_is_from": "the Materials Project"}], "energy_above_that_mixture_meV_per_atom": 39}, "structure": {"cell": {"a": 5.951, "c": 7.551}, "sites": [["K", "1a", 0, 0, 0], ["Pu", "1b", 0, 0, 0.5], ["Mo", "2d", "1/3", "2/3", 0.2197], ["O", "2d", "1/3", "2/3", 0.9917], ["O", "6i", 0.1698, 0.8302, 0.2979]], "relaxed_in": "r²SCAN", "before_relaxation": {"source": "a calculated one from the Open Quantum Materials Database", "space_group": "P-3m1", "cell": {"a": 5.976, "c": 7.348}, "sites": [["K", "1a", 0, 0, 0], ["Pu", "1b", 0, 0, 0.5], ["Mo", "2d", "1/3", "2/3", 0.2105], ["O", "2d", "1/3", "2/3", 0.9728], ["O", "6i", 0.1697, 0.8303, 0.2924]]}}, "notes_on_the_results": {"notes": ["DFT reaches this structure both by itself and after a learned potential has taken the relaxation's first steps. No distortion of lower symmetry was looked for, except any that an order of spins or orbitals brings, so the crystal may be unstable against one.", "Through its 6 O, Pu shares corners with 6 Mo. Through its 4 O, Mo shares corners with 3 Pu. That count leaves out K.", "The magnetic order is undecided, since the lowest states are too close to rank with confidence.", "The band gap is direct, at A. Both edges of the gap belong to the majority spin. The valence bands are as high at Γ, to within 0.01 eV. r²SCAN puts the filled 5f levels of plutonium too high and the empty ones too low, so the real gap may be much wider than r²SCAN's, as it was by 1.5 to 2 eV in our tests of three dioxides."]}, "run_times": {"relaxation_and_ground_state": ["The learned potential PET-OMat, first guess at the structure, which DFT may not use (12 atoms): 8 s on 4 vCPUs (Intel Xeon).", "r²SCAN single point, 5 runs (spin-polarised): from 20 s (12 atoms, 72 k-points, light settings) to 55 s (12 atoms, 240 k-points) on 4 vCPUs (Intel Xeon), summing to 2.6 min.", "r²SCAN single point, 5 runs (spin-polarised): from 7 s (24 atoms, 36 k-points, light settings) to 35 s (12 atoms, 288 k-points) on 16 vCPUs, summing to 98 s.", "r²SCAN relaxation (12 atoms, 100 k-points, spin-polarised, 6 steps): 46 s on 16 vCPUs (Intel Xeon).", "r²SCAN relaxation (12 atoms, 48 k-points, spin-polarised, 4 steps): 57 s on 4 vCPUs (Intel Xeon).", "r²SCAN single point with band energies, 2 runs (12 atoms, 288 k-points, spin-polarised): 21 s (bands at 16 k-points) and 45 s (bands at 74 k-points) on 16 vCPUs (Intel Xeon).", "r²SCAN single point with band energies (12 atoms, 72 k-points, bands at 15 k-points, spin-polarised): 66 s on 4 vCPUs (Intel Xeon).", "r²SCAN+SOC single point with band energies, 2 runs (12 atoms, 72 k-points): 76 s (with a search for the band edges over many further k-points) and 91 s (bands at 15 k-points) on 16 vCPUs (Intel Xeon).", "Together these used 2.0 vCPU-hours."]}}